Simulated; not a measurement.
{"formula": "C28H28Cu2I2N6S2", "space_group": "P-1", "property": "Bader charges", "method": {"name": "r²SCAN+rVV10, with Bader's analysis of the density", "program": "our DFT code", "known_error": "In our tests on over 100 crystals, our DFT code's and VASP's mean charges of an element differed by 0.01 e in the median, and by about 0.3 e at most, in perchlorates, where our DFT code's match a calculation with all the electrons."}, "notes": ["Sites are numbered by element in the order of the structure's list, and are given only where an element's atoms differ by 0.05 e or more.", "A Bader charge is not an oxidation state: in a salt it's usually smaller, and in an alloy it also counts how the atoms share the space.", "Our own script averages the atoms' charges, and gives any maximum of the density on a bond between two like atoms of a non-metal or metalloid to those atoms.", "The values leave out spin–orbit coupling.", "The remaining notes are on the crystal's structure and ground state.", "r²SCAN binds monovalent Cu in halides too weakly against divalent Cu and the metal, by 0.3 to 0.5 eV for each Cu atom in our tests against measurement. So it makes the real CuCl, CuBr and CuI unstable, and halides with less Cu too stable.", "r²SCAN+rVV10 puts Cu's and Ag's filled d levels too high, so such a compound's gap is typically 0.6 to 1.1 eV too narrow, and can close."], "structure": {"cell": {"a": 7.71, "b": 9.635, "c": 11.498, "alpha": 109.51, "beta": 90.87, "gamma": 111.28}, "sites": [["N", "2i", 0.0986, 0.2849, 0.086], ["N", "2i", 0.1796, 0.4381, 0.3048], ["N", "2i", 0.2844, 0.7036, 0.5712], ["H", "2i", -0.0143, 0.8523, 0.1371], ["H", "2i", 0.0202, 0.5686, 0.3807], ["H", "2i", 0.0047, 0.8686, 0.6662], ["H", "2i", 0.1841, 0.5157, 0.8157], ["H", "2i", 0.1656, 0.949, 0.3494], ["H", "2i", 0.204, 0.9635, 0.7876], ["H", "2i", 0.2115, 0.0223, 0.6557], ["H", "2i", 0.2064, 0.0304, 0.0316], ["H", "2i", 0.318, 0.5798, 0.9895], ["H", "2i", 0.3727, 0.1881, -0.0045], ["H", "2i", 0.3652, 0.8467, 0.8978], ["H", "2i", 0.4193, 0.8571, 0.3798], ["H", "2i", 0.4668, 0.9903, 0.1284], ["H", "2i", 0.4934, 0.6733, 0.2], ["Cu", "2i", 0.3583, 0.5341, 0.4678], ["C", "2i", 0.0405, 0.4878, 0.2955], ["C", "2i", 0.0361, 0.6598, 0.9229], ["C", "2i", 0.0734, 0.5595, 0.8158], ["C", "2i", 0.0978, 0.8145, 0.1519], ["C", "2i", 0.1402, 0.7118, 0.0485], ["C", "2i", 0.1587, 0.921, 0.687], ["C", "2i", 0.1979, 0.3338, 0.1974], ["C", "2i", 0.198, 0.8677, 0.2703], ["C", "2i", 0.2298, 0.8013, 0.6225], ["C", "2i", 0.284, 0.6614, 0.0674], ["C", "2i", 0.3417, 0.818, 0.2874], ["C", "2i", 0.3487, 0.1237, 0.0597], ["C", "2i", 0.3838, 0.7143, 0.1856], ["C", "2i", 0.4968, 0.0552, 0.0643], ["S", "2i", 0.3696, 0.2622, 0.2161], ["I", "2i", 0.2949, 0.3095, 0.5638]], "relaxed_in": "r²SCAN+rVV10", "starting_structure": "a measured one from the Crystallography Open Database"}, "values": {"mean_charges_e": {"N": -1.32, "H": 0.07, "Cu": 0.61, "C": 0.2, "S": 0.17, "I": -0.53}, "charges_of_unlike_sites_e": {"N1": -1.3, "N2": -1.3, "N3": -1.36, "H1": 0.07, "H2": 0.11, "H3": 0.12, "H4": 0.09, "H5": 0.07, "H6": 0.08, "H7": 0.11, "H8": 0.05, "H9": 0.05, "H10": 0.04, "H11": 0.0, "H12": 0.06, "H13": 0.02, "H14": 0.07, "C1": 0.54, "C2": 0.54, "C3": -0.01, "C4": -0.04, "C5": -0.02, "C6": 0.05, "C7": 0.99, "C8": -0.03, "C9": 0.95, "C10": -0.05, "C11": -0.05, "C12": -0.1, "C13": -0.04, "C14": 0.02}, "mean_basin_volumes_Å3": {"N": 15.8, "H": 6.5, "Cu": 13.4, "C": 9.7, "S": 24.6, "I": 48.0}}, "ground_state": {"method": "r²SCAN+rVV10", "program": "our DFT code", "energy_above_hull_meV_per_atom": 207, "magnetic_order": "none"}, "notes_on_the_results": {"notes": ["The basins leave out 3% of the cell, where the density is under 0.001 electrons per bohr³.", "The remaining notes are on the crystal's structure and ground state.", "Its volume ends 5% smaller than in the measured structure from which it began. The calculation leaves out thermal and zero-point expansion."]}, "run_times": {"this_property": ["Our DFT code, r²SCAN+rVV10 single point with Bader charges (68 atoms, 60 k-points): 63 s on 16 vCPUs (AMD EPYC)."]}}